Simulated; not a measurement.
{"formula": "LiFeO2", "space_group": "Pna2_1", "property": "relaxed structure and formation energy", "method": {"name": "r²SCAN+U (U = 2.5 eV on Fe)", "program": "dft", "known_error": "On oxides and halides with a U in our tests, it missed measured formation enthalpies by 0.03 eV per atom and volumes by 1% on average. Its competing phases and elements may have used any of our builds. Put on one zero, their energies agreed within 0.13 meV per atom in nine of ten, but about one magnetic run in fifty ended in another state."}, "notes": ["A learned potential took the relaxation's first steps, and DFT finished it. No distortion of lower symmetry was looked for, except any that an order of spins or orbitals brings, so the crystal may be unstable against one.", "The hull is built from a list of measured and predicted phases of these elements, in the same method. Most of those were relaxed by a learned potential and then loosely by DFT, which in a few left the potential's cell as it was.", "The energies of the metals with a U, and of O₂, F₂ and Cl₂, each have a shift that is fitted to measured formation enthalpies.", "A label such as O1 counts that element's sites, in the structure's order.", "The formation energy is relative to bcc Li, Fe's fitted energy and O₂'s fitted energy.", "In our tests on oxides, the gap in r²SCAN with a U missed measured ones by 0.5 eV on average, and was about as often too wide as too narrow.", "r²SCAN+U can choose the wrong magnetic order, or give one to a crystal that really has none."], "values": {"formation_energy_eV_per_atom": -1.937, "energy_above_hull_meV_per_atom": 12, "band_gap_eV": 3.54, "gap_is_direct": false, "least_direct_gap_eV": 3.63, "density_g_per_cm3": 3.57, "volume_Å3_per_atom": 11.04, "magnetic_order": "antiferromagnetic", "kind_of_order_is_decided_in_this_method": true, "net_moment_μB_per_formula_unit": 0.0, "dimensions_of_bonding": 3, "is_polar": true, "nearest_neighbours_Å": {"Fe–O": 1.87, "Li–O": 1.97}, "neighbours": {"Li": "4 O (1 at 1.97, 1 at 1.98 and 2 at 1.99 Å) [LiO₄ tetrahedron, angles 107 to 114°]", "Fe": "4 O (1 at 1.87 and 3 at 1.88 Å) [FeO₄ tetrahedron]", "O1": "2 Fe at 1.88 Å and 2 Li at 1.97 and 1.99 Å", "O2": "2 Fe at 1.87 and 1.88 Å and 2 Li at 1.98 and 1.99 Å"}, "shortest_distances_of_other_pairs_Å": {"Li–Fe": 3.1, "Li–Li": 3.12, "Fe–Fe": 3.14}, "lowest_mixture_of_other_formulas": [{"formula": "Li4Fe2O5", "space_group": "Cmmm", "share_of_atoms": 0.611, "formation_energy_eV_per_atom": -1.952, "structure_is_from": "OQMD"}, {"formula": "LiFe5O8", "space_group": "P4_332", "share_of_atoms": 0.389, "formation_energy_eV_per_atom": -1.789, "structure_is_from": "the Materials Project"}], "energy_above_that_mixture_meV_per_atom": -48}, "measured": ["Measured on LiFeO2 (cubic, Fm-3m): density 4.368 g/cm³ (single crystal).", "Measured on LiFeO2 (alloy, Fm-3m): formation enthalpy -750.7 kJ/mol (solution calorimetry).", "Measured on LiFeO2 (cubic, Fm-3m): formation enthalpy -769 kJ/mol, or -1.993 eV/atom (298 K)."], "structure": {"cell": {"a": 5.484, "b": 6.37, "c": 5.055}, "sites": [["Li", "4a", 0.0821, 0.1245, 0], ["Fe", "4a", 0.0854, 0.6262, 0.004], ["O", "4a", 0.0735, 0.6146, 0.3754], ["O", "4a", 0.0892, 0.1354, 0.3936]], "relaxed_in": "r²SCAN+U (U = 2.5 eV on Fe)", "before_relaxation": {"source": "a calculated one from the Materials Cloud three-dimensional crystals database, as copied in the data set Massive Atomic Diversity", "space_group": "Pna2_1", "cell": {"a": 5.5, "b": 6.42, "c": 5.017}, "sites": [["Li", "4a", 0.0818, 0.1238, 0], ["Fe", "4a", 0.0845, 0.6258, 0.0018], ["O", "4a", 0.0746, 0.6169, 0.3804], ["O", "4a", 0.087, 0.1332, 0.393]]}}, "notes_on_the_results": {"notes": ["Through its 4 O, Li shares corners with 4 Li (Li–O–Li 104 to 106°) and 8 Fe. Through its 4 O, Fe shares corners with 8 Li and 4 Fe (Fe–O–Fe 113 to 115°).", "The crystal lies 12 meV per atom above another structure of this formula, one from the Materials Project in space group I4_1/amd. That structure has a formation energy of −1.949 eV per atom and 9.0 Å³ per atom, and is listed with 8 atoms in its primitive cell. On its own mesh of k-points, that structure's gap is 2.5 eV in r²SCAN+U (a full calculation may find another magnetic order, and a gap that differs by about 1 eV). The Materials Project or the COD lists a sample in that space group.", "The relaxed crystal is itself among the listed phases, one from our own calculations.", "Occupations of the d shells' natural orbitals, out of 1 for each spin, with U = 2.5 eV on Fe: Fe, majority 1.00 × 2, 0.99 × 3 and minority 0.22 × 3, 0.13 × 2.", "The band gap is indirect, from the zone-boundary point k = (0.5, 0, 0) to the zone-boundary point k = (0.5, 0.5, 0.5). The least direct gap lies at the zone-boundary point k = (0.5, 0.5, 0.5). Here k is in the reciprocal axes of the conventional cell."]}, "run_times": {"relaxation_and_ground_state": ["r²SCAN+U single point, 11 runs (16 atoms): from 9 s (48 k-points, light settings) to 22 s (48 k-points, spin-polarised, light settings) on 4 vCPUs (AMD EPYC), summing to 3.0 min.", "r²SCAN+U single point, 11 runs (spin-polarised): from 9 s (32 atoms, 24 k-points, light settings) to 23 s (16 atoms, 240 k-points) on 16 vCPUs (AMD EPYC), summing to 2.3 min.", "r²SCAN+U relaxation, 2 runs (16 atoms, 48 k-points, spin-polarised, 5 steps): 12 to 14 s each on 16 vCPUs (AMD EPYC).", "r²SCAN+U single point with band energies, 3 runs (16 atoms, 240 k-points, spin-polarised): from 18 s (bands at 37 k-points) to 34 s (bands at 130 k-points) on 16 vCPUs (AMD EPYC), summing to 74 s.", "Together these used 75 vCPU-minutes."]}}